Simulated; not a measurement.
{"formula": "GdInO3", "space_group": "Pnma", "property": "Mössbauer parameters", "of": {"nucleus": "155Gd"}, "method": {"name": "r²SCAN", "program": "dft", "known_error": "In our tests its isomer shifts missed 17 measured ones by 0.02 mm/s on average, of a range of 0.7."}, "notes": ["The parameters are for atoms at rest. Velocities are for the γ ray of 86.5 keV. The coupling is eQVzz, for the ground level's tabulated quadrupole moment Q of +1270 mb (Stone, IAEA, INDC(NDS)-0833, 2021).", "The isomer shift is against a source in SmPd₃, from the density at the nucleus by a straight line that is fitted to the measured shifts of 17 sites. Thirteen of those sites are in closely related silicides, and none is in an oxide. In our tests on three metals, Vzz was 0.4 to 1.6 times the measured one.", "Spin–orbit coupling is left out, which can move the gradients at and beside Gd and In. In our tests it moved some heavy elements' by next to nothing, and Bi's in Bi₂Se₃ by over half.", "The gradients are those of the magnetic state, whose order, uneven filling of the orbitals or slight distortion can give a site a gradient or an asymmetry that the structure's symmetry forbids.", "The remaining notes are on the crystal's structure and ground state.", "The gap in r²SCAN is typically 20 to 30% too narrow, by our tests.", "r²SCAN can choose the wrong magnetic order, or give one to a crystal that really has none."], "caution": "The crystal's structure or ground state is in some doubt; see the notes after the results.", "structure": {"cell": {"a": 5.863, "b": 8.125, "c": 5.542}, "sites": [["Gd", "4c", 0.0637, 0.25, 0.4786], ["In", "4a", 0, 0, 0], ["O", "4c", 0.4379, 0.25, 0.6361], ["O", "8d", 0.1919, 0.5704, 0.6879]], "relaxed_in": "r²SCAN", "starting_structure": "a guess, made by putting other elements into a known structure and scaling its cell"}, "values": {"sites": {"Gd": {"isomer_shift_mm_per_s": 0.52, "quadrupole_coupling_mm_per_s": -8.91, "Vzz_1e21_V_per_m2": -20.2, "asymmetry": 0.7, "Vzz_axis": "towards a neighbouring O"}}}, "ground_state": {"method": "r²SCAN", "program": "dft", "energy_above_hull_meV_per_atom": 26, "magnetic_order": "antiferromagnetic", "kind_of_order_is_decided_in_this_method": false}, "notes_on_the_results": {"notes": ["No hyperfine field is given, since in our tests at Eu and Gd its contact part was 3 to 8 times the whole measured field.", "The remaining notes are on the crystal's structure and ground state.", "The crystal lies 26 meV per atom above another structure of this formula, a measured one (COD 7237332) in space group P6_3cm.", "The magnetic order is undecided, since the lowest states are too close to rank with confidence."]}, "run_times": {"this_property": ["r²SCAN single point with electric field gradients (20 atoms, 150 k-points, spin-polarised): 37 s on 16 vCPUs (AMD EPYC)."]}}